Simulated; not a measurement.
{"formula": "Pd2AgAs", "space_group": "P4/mmm", "property": "Bader charges", "method": {"name": "r²SCAN, with Bader's analysis of the density", "program": "our DFT code", "known_error": "In our tests on over 100 crystals, our DFT code's and VASP's mean charges of an element differed by 0.01 e in the median, and by about 0.3 e at most, in perchlorates, where our DFT code's match a calculation with all the electrons."}, "notes": ["A Bader charge is not an oxidation state: in a salt it's usually smaller, and in an alloy it also counts how the atoms share the space.", "Our own script averages the atoms' charges, and gives any maximum of the density on a bond between two like atoms of a non-metal or metalloid to those atoms.", "Electrons between the atoms, as in an electride, count as an atom's unless the density has a maximum there."], "structure": {"cell": {"a": 3.109, "c": 6.617}, "sites": [["Pd", "2g", 0, 0, 0.2743], ["Ag", "1c", 0.5, 0.5, 0], ["As", "1d", 0.5, 0.5, 0.5]], "relaxed_in": "r²SCAN", "starting_structure": "a calculated one from the Alexandria database"}, "values": {"mean_charges_e": {"Pd": -0.11, "Ag": 0.08, "As": 0.14}, "mean_basin_volumes_Å3": {"Pd": 16.1, "Ag": 16.8, "As": 15.0}}, "ground_state": {"method": "r²SCAN", "program": "our DFT code", "energy_above_hull_meV_per_atom": 112, "magnetic_order": "none"}, "run_times": {"this_property": ["Our DFT code, r²SCAN single point with Bader charges (4 atoms, 3,150 k-points): 25 s on 4 vCPUs (Intel Xeon)."]}}